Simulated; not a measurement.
{"material": "amorphous Al₂O₃", "defect": "interstitial Ni", "method": "These results are calculated by density functional theory, in the hybrid HSE06 unless a key names another functional. The film is modelled by 6 periodic cells, with no surface, which were chosen from 8 for a low energy and a wide gap. First the learned potential PET-MAD-S 1.6 quenched them from the melt at about 60 K/ps, with springs to keep hot anions from pairing. r²SCAN then aged each by keeping whichever of over 100 local disturbances lowered it, and r²SCAN+rVV10 relaxed it to zero stress. Plain r²SCAN then relaxed its atoms once more. Each site is a random hollow of a cell. The film only relaxes about the defect, and isn't melted or annealed with it, so an impurity that was there during growth may be bonded otherwise. The search can move the defect by a bond or more, and to another place at each charge. Our plane-wave PAW DFT code relaxed each charge at fixed volume and spin, first in r²SCAN (500 eV) from distorted starts and from the neighbouring charges' structures, and then in HSE06 (450 eV) from the best of those, at the k-point (¼, ¼, ¼), with Γ too for the band edges. Spin–orbit coupling and zero-point motion are left out. Charged cells have Kumagai and Oba's correction, and vertical levels that of Gake et al., both in our own code, with the film's dielectric constants from perturbation theory in r²SCAN, at Γ in one to three of its cells.", "known_error": "In our tests, mostly on vacancies, H and main-group guests in oxides and nitrides, a site's thermodynamic level in HSE06 moved by 0.05 eV in VASP at the same structures (root mean square), by 0.2 in a cell four times as large, and by 0.2 with 60% more starts, which moved a mean of six sites by 0.1. Most hardly moved, and a few by 1 eV or more. Those starts moved HSE06's vertical levels by 0.4 eV, and formation energies in both HSE06 and r²SCAN by 0.2, apart from two sites in Si₃N₄. Where we compared them, HSE06's gaps of such cells lay from about 1.5 eV under measured ones (SiO₂ and AlN) to about 1 over (Nb₂O₅), so whether a level near an edge is in a real film's gap isn't settled.", "check_against_measurements": "In HSE06, eleven vertical levels in amorphous oxides were 0.9 eV from measured absorption, photoemission and detrapping energies (root mean square), which misses our bar of 0.6, though an absorption also has the attraction that these leave out. The error in a change was 1.2 eV, against 2.1 for predicting none. HSE06's thermodynamic levels in two silicate glasses failed against redox potentials in melts: under 80% of pairs were in order, and changes were worse than predicting none. A melt compensates each charge and these cells don't, and the errors follow the defect's charge, by about 1 eV for each unit.", "definitions": "A level is the Fermi level at which two relaxed charges are equal in energy, whatever barrier lies between them. A vertical level keeps the atoms of its first charge, and has no attraction between electron and hole. Each method's edges are its own highest filled and lowest empty levels of the same cell with nothing added. They can be tail states, and they and the film's own traps can lie on the miscoordinated atoms that a fast quench leaves. U is the level at which a charge gains an electron less that at which it loses one. It is given only at sites where every carrier is on or beside the defect, and the spin on the Ni changes in both steps with no bond between anions made or broken, so its mean needn't be the difference of the mean levels. A carrier counts as spread if under about half of it lies in a sphere of 15 atoms' volume. So small a cell can't hold a shallow, hydrogen-like state. A state with no unpaired electron is spin-restricted. Each method has its own state of each charge, which is the lowest that it found, except that one with a spread carrier has to be 0.7 eV lower to count, and one with a carrier trapped elsewhere 0.5 eV. Charges that weren't tried can be lower, as the film itself can trap further carriers. A bond is any contact within 0.45 Å of the covalent radii's sum that no third atom bridges at over 80°. Formation energies have the Fermi level at the method's own valence edge, and exchange atoms with fcc Ni. They leave out what the glass itself gained, where undoing the defect shows a gain. If the Ni held all the change, its formal valence would be the charge. An atom's spin or share is that in its Voronoi cell.", "charges_tried": ["+3", "+2", "+1", "0"], "charges_left_out_as_too_large_for_the_cell": ["+4"], "site": "6 of 6", "place_angstrom": [3.92, 3.22, 3.68], "the_host_cells_atoms_by_number_of_bonds_in_r2scan": {"Al": {"4": 23, "5": 18, "6": 3}, "O": {"2": 2, "3": 60, "4": 4}}, "structure_before_relaxing_made_from_the_r2scan_host": {"lattice_angstrom": [[10.379, -0.126, -0.168], [-0.122, 10.994, 0.298], [-0.164, 0.294, 10.325]], "positions_angstrom": {"Al1": [9.37, 5.5, 9.98], "Al2": [4.65, 4.14, 8.92], "Al3": [6.24, 9.67, 0.53], "Al4": [5.31, 1.0, 8.33], "Al5": [2.15, 4.43, 6.67], "Al6": [9.16, 10.41, 7.39], "Al7": [10.15, 7.38, 1.06], "Al8": [6.72, 7.25, 6.27], "Al9": [5.57, 5.66, 3.26], "Al10": [0.75, 8.6, 6.04], "Al11": [1.83, 10.7, 7.97], "Al12": [3.55, 9.36, 9.43], "Al13": [1.16, 7.33, 8.89], "Al14": [2.05, 1.73, 5.33], "Al15": [7.47, 1.43, 6.8], "Al16": [10.28, 11.08, 3.56], "Al17": [8.65, 8.2, 3.78], "Al18": [3.04, 5.98, 4.01], "Al19": [3.95, 3.55, 1.84], "Al20": [4.0, 6.62, 7.93], "Al21": [2.92, 0.42, 2.65], "Al22": [7.67, 2.97, 0.29], "Al23": [0.22, 1.63, 0.87], "Al24": [8.01, 4.48, 5.14], "Al25": [8.55, 0.62, 9.44], "Al26": [1.61, 8.7, 3.57], "Al27": [1.1, 4.72, 2.21], "Al28": [7.91, 8.29, 9.04], "Al29": [9.87, 2.8, 3.22], "Al30": [7.86, 5.78, 2.03], "Al31": [0.35, 6.05, 4.68], "Al32": [4.38, 8.55, 2.34], "Al33": [7.7, 0.39, 2.15], "Al34": [0.78, 10.07, 10.88], "Al35": [10.03, 5.36, 7.37], "Al36": [4.69, 3.72, 5.64], "Al37": [6.99, 10.04, 4.84], "Al38": [2.98, 2.4, 10.17], "Al39": [3.97, 9.02, 6.15], "Al40": [5.11, 0.81, 4.88], "Al41": [5.52, 6.89, 0.17], "Al42": [7.06, 4.31, 7.69], "Al43": [6.58, 2.65, 3.2], "Al44": [0.52, 2.28, 8.1], "O45": [4.55, 5.19, 4.71], "O46": [7.18, 8.22, 4.81], "O47": [6.41, 8.48, 9.95], "O48": [0.77, 9.97, 4.61], "O49": [6.97, 5.53, 6.29], "O50": [1.69, 1.3, 7.05], "O51": [0.57, 3.09, 1.83], "O52": [8.92, 2.34, 10.09], "O53": [8.6, 4.95, 8.4], "O54": [5.81, 9.51, 2.21], "O55": [10.44, 4.52, 3.46], "O56": [5.61, 1.06, 6.58], "O57": [8.2, 3.13, 3.87], "O58": [7.76, 3.13, 6.46], "O59": [5.17, 9.98, 5.28], "O60": [2.89, 7.78, 8.69], "O61": [2.81, 4.63, 2.67], "O62": [3.76, 3.77, 0.11], "O63": [8.71, 7.18, 10.12], "O64": [7.9, 10.87, 6.22], "O65": [0.64, 3.85, 7.33], "O66": [8.39, 4.48, 0.94], "O67": [7.63, 10.67, 0.83], "O68": [3.2, 5.08, 7.87], "O69": [5.5, 3.97, 2.48], "O70": [1.29, 2.3, 9.73], "O71": [0.74, 8.18, -0.24], "O72": [4.92, 7.58, 6.72], "O73": [1.93, 5.6, 5.42], "O74": [5.42, 2.56, 4.56], "O75": [4.33, 7.06, 3.25], "O76": [9.32, 1.2, 2.35], "O77": [6.41, 3.8, 9.38], "O78": [3.05, 9.62, 2.83], "O79": [6.94, 1.99, 1.59], "O80": [3.31, 0.85, 4.36], "O81": [7.06, 1.18, 8.53], "O82": [4.19, 8.06, 0.6], "O83": [9.46, 1.14, 7.66], "O84": [2.98, 3.16, 5.77], "O85": [8.5, 10.0, 3.59], "O86": [2.47, 8.45, 5.41], "O87": [6.21, 6.28, 1.62], "O88": [0.34, 5.85, 1.19], "O89": [2.14, 10.47, 9.74], "O90": [10.05, 7.63, 4.68], "O91": [1.61, 6.89, 3.4], "O92": [10.93, 8.78, 1.91], "O93": [3.58, 1.74, 1.61], "O94": [5.32, 3.91, 7.24], "O95": [10.02, 11.2, 10.48], "O96": [4.12, 2.17, 8.88], "O97": [3.39, 10.0, 7.56], "O98": [0.5, 5.73, 9.14], "O99": [4.87, 10.58, 9.69], "O100": [1.16, 11.48, 2.37], "O101": [6.63, 0.63, 3.67], "O102": [5.1, 6.08, 9.18], "O103": [7.79, 7.94, 7.4], "O104": [0.53, 7.24, 7.24], "O105": [0.4, 9.88, 7.29], "O106": [7.31, 5.49, 3.72], "O107": [0.53, 1.77, 4.43], "O108": [8.49, 9.93, 8.92], "O109": [8.81, 7.24, 2.33], "O110": [9.52, 5.26, 5.68], "Ni111": [3.92, 3.22, 3.68]}}, "gap_in_hse06_ev": 5.28, "gap_in_r2scan_ev": 4.16, "levels": [{"charges": "+3/+2", "above_valence_edge_in_hse06_ev": 0.17, "below_conduction_edge_in_hse06_ev": 5.11, "above_valence_edge_in_r2scan_ev": -0.29}, {"charges": "+2/+1", "above_valence_edge_in_hse06_ev": 2.34, "below_conduction_edge_in_hse06_ev": 2.94, "above_valence_edge_in_r2scan_ev": 1.49}, {"charges": "+1/0", "above_valence_edge_in_hse06_ev": 4.26, "below_conduction_edge_in_hse06_ev": 1.01, "above_valence_edge_in_r2scan_ev": 3.02}], "vertical_levels": [{"from_charge": "+3", "to_charge": "+2", "above_valence_edge_in_hse06_ev": 1.77, "below_conduction_edge_in_hse06_ev": 3.51}, {"from_charge": "+2", "to_charge": "+1", "above_valence_edge_in_hse06_ev": 3.73, "below_conduction_edge_in_hse06_ev": 1.55}, {"from_charge": "+1", "to_charge": "+2", "above_valence_edge_in_hse06_ev": 1.0, "below_conduction_edge_in_hse06_ev": 4.28}, {"from_charge": "0", "to_charge": "+1", "above_valence_edge_in_hse06_ev": 2.5, "below_conduction_edge_in_hse06_ev": 2.78}], "u_by_charge_in_hse06_ev": {"+2": 2.17, "+1": 1.92}, "states_in_hse06": [{"charge": "+3", "unpaired_electrons": 1, "carriers": "on or beside the defect", "lowest_of_the_charges_tried_at_fermi_levels": "below 0.17 eV", "formation_energy_in_r2scan_ev": -0.06, "correction_included_in_hse06_ev": 2.23, "bonds_of_the_added_Ni": "O at 1.82, O at 1.84, O at 1.85, O at 1.90, O at 1.95 Å", "atoms_with_most_spin": [{"atom": "Ni111", "spin": 0.9}, {"atom": "O45", "spin": 0.14, "from_the_added_atom_angstrom": 1.9, "bonds": "Al at 1.84, Al at 1.90, Ni at 1.95, Al at 1.95 Å"}], "other_minima": [{"uncorrected_energy_over_this_in_hse06_ev": 0.01, "unpaired_electrons": 3, "carriers": "some trapped elsewhere in the film"}], "unpaired_electrons_tried_in_either_method": [1, 3], "starts": {"HSE06": 2, "r²SCAN": 18}, "largest_force_ev_per_angstrom": 0.035, "relaxed_positions_of_atoms_that_moved_over_0.15_angstrom": {"Al1": [9.43, 5.38, 10.08], "Al2": [5.0, 4.34, 9.16], "Al5": [2.16, 4.55, 6.43], "Al9": [5.56, 5.95, 3.37], "Al14": [1.93, 1.74, 5.23], "Al15": [7.56, 1.36, 6.66], "Al18": [3.05, 6.77, 4.42], "Al19": [3.92, 3.4, 1.52], "Al21": [2.87, 0.52, 2.51], "Al22": [7.79, 2.88, 0.63], "Al26": [1.55, 8.86, 3.23], "Al31": [0.13, 5.99, 4.79], "Al32": [4.48, 8.82, 2.41], "Al33": [7.57, 0.28, 2.11], "Al34": [0.68, 10.03, 10.69], "Al36": [5.11, 4.46, 6.15], "Al38": [2.94, 2.28, 9.89], "Al42": [7.32, 3.52, 8.18], "Al43": [6.57, 2.57, 3.37], "O45": [4.36, 5.35, 4.63], "O47": [6.53, 8.43, 10.07], "O49": [6.56, 5.48, 6.06], "O53": [8.68, 4.65, 8.53], "O54": [5.9, 9.82, 2.21], "O56": [5.75, 0.94, 6.53], "O61": [2.79, 4.22, 2.58], "O62": [3.78, 3.67, -0.17], "O63": [8.66, 7.01, 10.23], "O65": [0.75, 3.96, 7.26], "O66": [8.49, 4.42, 1.14], "O68": [3.63, 5.2, 7.19], "O69": [5.21, 3.71, 2.68], "O71": [0.57, 8.15, -0.34], "O72": [5.06, 7.7, 6.85], "O73": [1.79, 5.8, 5.32], "O74": [5.31, 2.91, 4.92], "O75": [4.58, 7.45, 3.51], "O77": [6.49, 3.77, 9.81], "O78": [3.05, 9.78, 2.73], "O79": [6.84, 1.94, 1.74], "O80": [3.34, 1.05, 4.21], "O81": [7.11, 1.5, 8.44], "O82": [4.31, 8.23, 0.68], "O84": [2.74, 3.28, 5.39], "O86": [2.67, 8.26, 5.52], "O87": [6.07, 6.12, 1.65], "O91": [1.91, 7.17, 3.17], "O92": [10.78, 8.86, 1.75], "O93": [3.54, 1.66, 1.32], "O94": [5.58, 3.71, 7.64], "O96": [3.9, 1.79, 8.61], "O99": [5.02, 10.51, 9.54], "O101": [6.55, 0.79, 3.88], "O103": [7.92, 7.54, 7.55], "O107": [0.39, 1.7, 4.43], "O110": [9.3, 5.31, 5.79], "Ni111": [3.9, 3.58, 3.98]}}, {"charge": "+2", "unpaired_electrons": 2, "carriers": "on or beside the defect", "lowest_of_the_charges_tried_at_fermi_levels": "above 0.17 eV and below 2.34 eV", "formation_energy_in_r2scan_ev": -0.35, "correction_included_in_hse06_ev": 1.27, "bonds_of_the_added_Ni": "O at 1.90, O at 1.91, O at 2.04, O at 2.10 Å", "atoms_with_most_spin": [{"atom": "Ni111", "spin": 1.73}], "other_minima": [{"uncorrected_energy_over_this_in_hse06_ev": 0.12, "unpaired_electrons": 2}], "unpaired_electrons_tried_in_either_method": [0, 2], "starts": {"HSE06": 2, "r²SCAN": 11}, "largest_force_ev_per_angstrom": 0.03, "relaxed_positions_of_atoms_that_moved_over_0.15_angstrom": {"Al10": [0.79, 8.39, 6.33], "Al13": [1.19, 7.24, 9.14], "Al14": [1.64, 0.81, 5.11], "Al16": [10.12, 10.55, 2.96], "Al17": [8.63, 8.1, 3.91], "Al23": [0.24, 1.63, 0.69], "Al26": [1.58, 8.74, 3.77], "Al29": [9.83, 2.63, 3.18], "Al34": [0.84, 10.17, 11.02], "Al44": [0.54, 2.24, 7.92], "O48": [0.86, 10.38, 4.5], "O50": [1.64, 1.15, 6.89], "O55": [10.71, 4.39, 3.52], "O71": [0.9, 8.16, 0.07], "O76": [9.34, 1.05, 2.35], "O85": [8.46, 9.84, 3.51], "O86": [2.39, 8.57, 5.49], "O90": [10.22, 7.79, 4.73], "O92": [10.7, 8.95, 2.13], "O98": [0.5, 5.63, 9.28], "O100": [1.24, 11.38, 2.05], "O104": [0.52, 7.13, 7.47], "O107": [0.62, 2.04, 4.48], "O109": [8.92, 7.08, 2.52], "Ni111": [2.0, 3.3, 4.11]}}, {"charge": "+1", "unpaired_electrons": 1, "carriers": "on or beside the defect", "lowest_of_the_charges_tried_at_fermi_levels": "above 2.34 eV and below 4.26 eV", "formation_energy_in_r2scan_ev": 1.14, "correction_included_in_hse06_ev": 0.36, "bonds_of_the_added_Ni": "O at 1.96, O at 1.99, O at 2.00 Å", "atoms_with_most_spin": [{"atom": "Ni111", "spin": 0.94}], "unpaired_electrons_tried_in_either_method": [1, 3], "starts": {"HSE06": 2, "r²SCAN": 15}, "largest_force_ev_per_angstrom": 0.007, "relaxed_positions_of_atoms_that_moved_over_0.15_angstrom": {"Al10": [0.78, 8.41, 6.33], "Al13": [1.17, 7.27, 9.15], "Al14": [1.72, 0.96, 5.09], "Al16": [10.17, 10.61, 2.99], "Al23": [0.24, 1.67, 0.72], "Al26": [1.58, 8.76, 3.78], "Al34": [0.86, 10.22, 11.03], "Al44": [0.54, 2.25, 7.94], "O48": [0.9, 10.46, 4.52], "O50": [1.64, 1.16, 6.9], "O71": [0.9, 8.22, 0.05], "O86": [2.38, 8.58, 5.5], "O90": [10.21, 7.83, 4.72], "O92": [10.7, 8.99, 2.14], "O100": [1.27, 11.41, 2.05], "O104": [0.5, 7.16, 7.47], "O107": [0.66, 2.15, 4.47], "O109": [8.87, 7.15, 2.47], "Ni111": [2.2, 3.24, 3.95]}}, {"charge": "0", "unpaired_electrons": 0, "carriers": "on or beside the defect", "lowest_of_the_charges_tried_at_fermi_levels": "above 4.26 eV", "formation_energy_in_r2scan_ev": 4.15, "bonds_of_the_added_Ni": "O at 1.85, O at 1.92, Al at 2.33, Al at 2.36 Å", "other_minima": [{"uncorrected_energy_over_this_in_hse06_ev": 0.32, "unpaired_electrons": 2}], "unpaired_electrons_tried_in_either_method": [0, 2], "starts": {"HSE06": 3, "r²SCAN": 16}, "largest_force_ev_per_angstrom": 0.019, "relaxed_positions_of_atoms_that_moved_over_0.15_angstrom": {"Al14": [2.21, 1.71, 5.37], "Al16": [10.19, 10.52, 3.04], "Al19": [3.91, 3.39, 1.86], "Al34": [0.86, 10.21, 10.98], "O51": [0.38, 3.15, 1.67], "O55": [10.34, 4.61, 3.34], "O61": [2.81, 4.79, 2.53], "O71": [0.87, 8.25, -0.07], "O76": [9.43, 1.05, 2.39], "O84": [3.12, 3.11, 5.96], "O85": [8.45, 9.85, 3.49], "O92": [10.72, 8.95, 2.03], "O93": [3.73, 1.52, 1.45], "O100": [1.24, 11.4, 2.13], "O107": [0.92, 2.17, 4.33], "Ni111": [2.2, 3.33, 3.5]}}]}